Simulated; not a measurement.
{"formula": "Ni5RhPt6", "space_group": "Immm", "property": "magnetic ground state among collinear orders", "method": {"name": "r²SCAN", "program": "dft", "known_error": "On metals of V to Ni other than oxides and halides in our tests, it told rightly whether a magnet has a net moment or is an antiferromagnet in 82 of 96, made strong magnets' net moments 14% too large on average, and gave moments to 13 of 22 that have no magnetic order. Its competing phases and elements may have used any of our builds. Put on one zero, their energies agreed within 0.13 meV per atom in nine of ten, but about one magnetic run in fifty ended in another state."}, "notes": ["The moments are spins alone, and a site's is that within a sphere whose radius is about 0.4 of its atom's shortest bond.", "A label such as Ni1 counts that element's sites, in the structure's order.", "The values with spin–orbit coupling rest on a further run, with no atom moved and the spins started along c. All the others leave it out.", "Moments that are too large can reverse the polarisation's sign, as they do in iron.", "In our tests r²SCAN made most magnetic metals' net moments too large, a few by over half. A weak moment can be several times too large, and even a large one may not be real.", "The magnetic orders were compared without spin–orbit coupling, which is strong on Rh, and can change which is lowest."], "caution": "Some of these results are doubtful; see the notes after them.", "values": {"magnetic_order": "ferromagnetic", "kind_of_order_is_decided_in_this_method": true, "net_moment_μB_per_formula_unit": 7.64, "magnetisation_T": 0.55, "site_moments_μB": {"Ni1": 0.93, "Ni2": 0.95, "Ni3": 1.01, "Rh": 0.86, "Pt1": 0.4, "Pt2": 0.4}, "spin_polarisation_at_fermi_level_percent": -49, "with_spin_orbit": {"sizes_of_spin_moments_μB": {"Ni": 0.93, "Rh": 0.78, "Pt": 0.37}, "net_spin_moment_μB_per_formula_unit": 7.17}, "without_it_on_the_same_k_points": {"sizes_of_spin_moments_μB": {"Ni": 0.96, "Rh": 0.85, "Pt": 0.39}, "net_spin_moment_μB_per_formula_unit": 7.53}, "list_of_orders": [{"order": "parallel spins", "energy_meV_per_magnetic_atom": 0}, {"order": "spins opposed in all of the Ni1–Pt1 pairs at 2.59 Å, none of the Ni2–Pt2 pairs at 2.65 Å, none of the Ni2–Ni3 pairs at 2.71 Å, all of the Ni1–Ni3 pairs at 2.74 Å and all of the Ni1–Rh pairs at 3.67 Å (0.3 μB on Pt)", "energy_meV_per_magnetic_atom": 32}, {"order": "spins opposed in all of the Ni2–Ni3 pairs at 2.71 Å and all of the Ni1–Ni3 pairs at 2.74 Å (0.1 μB on Rh and no moment on Pt)", "energy_meV_per_magnetic_atom": 54}]}, "structure": {"cell": {"a": 3.828, "b": 7.315, "c": 11.48}, "sites": [["Ni", "2a", 0, 0, 0], ["Ni", "4i", 0, 0, 0.3385], ["Ni", "4j", 0.5, 0, 0.1711], ["Rh", "2d", 0.5, 0, 0.5], ["Pt", "4h", 0, 0.2624, 0.5], ["Pt", "8l", 0, 0.2428, 0.168]], "relaxed_in": "r²SCAN", "starting_structure": "a calculated one from the Alexandria database"}, "ground_state": {"method": "r²SCAN", "program": "dft", "energy_above_hull_meV_per_atom": 8}, "notes_on_the_results": {"notes": ["By their coarse meshes of k-points, the list's energies can be several meV off.", "The polarisation is averaged over about 0.1 eV, and is negative since it favours the minority spin.", "This is the lowest state found from 50 collinear starts. The list's distances and energies, per Ni or Rh atom, are from rougher runs with fewer k-points, on the structure relaxed from parallel spins. The list leaves out further states, from +59 up."]}}